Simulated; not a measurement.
{"formula": "CmSbO4", "space_group": "P2_1/c", "property": "band gap", "method": {"name": "HSE06, without phonons or spin–orbit coupling, but for the values that name the coupling", "program": "dft", "known_error": "We have no test on such magnets, and in our tests on four magnetic dioxides of actinides HSE06 missed the measured gap by 0.3 eV on average."}, "notes": ["That is with the moments along c, and is only an estimate, since a magnet's band edges may be other states in the two methods.", "Coordinates of k are in the reciprocal axes of the conventional cell.", "The remaining notes are on the crystal's structure and ground state.", "Rough estimates, from structures that learned potentials relaxed, put some other structures of this formula higher, and DFT didn't calculate them.", "Nearly all the compounds of Cm from which the hull is built are copies of like elements' compounds, so a missing competing phase is likelier than usual.", "r²SCAN can choose the wrong magnetic order, or give one to a crystal that really has none."], "structure": {"cell": {"a": 7.692, "b": 5.486, "c": 7.631, "beta": 100.15}, "sites": [["Cm", "4e", 0.149, 0.2247, 0.3966], ["Sb", "4e", 0.3376, 0.7321, 0.1981], ["O", "4e", 0.1191, 0.5259, 0.1748], ["O", "4e", 0.1759, 0.0009, 0.1275], ["O", "4e", 0.3321, 0.6369, 0.9444], ["O", "4e", 0.4387, 0.0888, 0.7986]], "relaxed_in": "r²SCAN", "starting_structure": "a guess, made by putting other elements into another crystal's structure, with its cell estimated from like compounds, by learned potentials and a fit to DFT's volumes"}, "values": {"band_gap_eV": 3.21, "gap_type": "indirect, but nearly direct", "valence_top_at": "zone-boundary point k = (0.5, 0, 0)", "conduction_bottom_at": "Γ", "least_direct_gap_eV": 3.24, "least_direct_gap_at": "Γ", "band_gap_with_spin_orbit_eV": 2.82}, "ground_state": {"method": "r²SCAN", "program": "dft", "energy_above_hull_meV_per_atom": 0, "band_gap_eV": 1.86, "band_gap_with_spin_orbit_eV": 1.47, "magnetic_order": "antiferromagnetic"}, "notes_on_the_results": {"notes": ["The gap with spin–orbit coupling is HSE06's, less the 0.39 eV that the coupling takes from the gap in r²SCAN on this structure."]}, "run_times": {"this_property": ["HSE06 single point with band energies (24 atoms, 24 k-points, bands at 4 k-points, spin-polarised): 8.8 min on 16 vCPUs (Intel Xeon)."]}}